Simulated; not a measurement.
{"formula": "Co2Sn3Te3", "space_group": "R-3", "property": "surface energy and band edges", "of": {"face": "(0 1 -1 2)", "terminations": ["Te, with Sn3Te2 at 0.17 Å beneath it as cut", "2 Sn, with 2 Te at 0.14 Å beneath it as cut"]}, "method": {"name": "r²SCAN on a slab, with HSE06 for the band edges that are marked so", "program": "dft", "known_error": "In our tests on ten faces, ionisation energies were on average 0.4 eV off in HSE06 and 0.8 in r²SCAN, and up to 1.1 and 1.7 too low (MgO), and seven faces' affinities 0.3 and 0.4 eV off on average, and up to 0.9 and 1.2; the surface energy is untested."}, "notes": ["The slab has no spin, so any moment that Co would take up at the face is left out.", "The band edges given are the crystal's own.", "The surface stress is rough: in our test on one face of a metal, it went from 0.8 to 1.9 N/m with the mesh and the thickness.", "The slab's two sides differ, so its energy and stress are their means, and any pair of numbers is in the order of the terminations.", "The slab is bare and stoichiometric. A learned potential (PET-OMat) chose its cut and starting positions, from which r²SCAN relaxed it, with its middle held. A reconstruction may have been missed.", "The values leave out spin–orbit coupling."], "caution": "Some of these results are doubtful; see the notes after them.", "values": {"mean_surface_energy_J_per_m2": 0.88, "ionisation_energy_eV": [4.74, 4.78], "electron_affinity_eV": [4.02, 4.05], "ionisation_energy_hse06_eV": [4.86, 4.82], "electron_affinity_hse06_eV": [3.79, 3.75], "work_function_eV": [4.54, 4.57], "mean_tensile_surface_stress_averaged_over_directions_N_per_m": -0.1, "outer_atoms_move_out_from_slab_middle_A": [{"Te": -0.12}, {"Sn": {"least": -0.19, "greatest": -0.09}}]}, "structure": {"cell": {"a": 12.929, "c": 15.806}, "sites": [["Co", "6c", 0, 0, 0.2478], ["Co", "18f", 0.0007, 0.4986, 0.7538], ["Sn", "18f", 0.0047, 0.1635, 0.661], ["Sn", "18f", 0.0508, 0.2687, 0.9483], ["Te", "18f", 0.0115, 0.8376, 0.8341], ["Te", "18f", 0.0558, 0.4505, 0.1049]], "relaxed_in": "r²SCAN", "starting_structure": "a calculated one from the Materials Project", "slab": {"atoms": 96, "thickness_A": 19.4, "surface_cell": {"a": 9.14, "b": 12.93, "gamma": 90.0}}}, "ground_state": {"method": "r²SCAN", "program": "dft", "energy_above_hull_meV_per_atom": 0, "magnetic_order": "none"}, "notes_on_the_results": {"notes": ["The slab has no gap, because its faces have states of their own or charge passes between them. Moments or a larger reconstruction could open a gap and lower the energy.", "HSE06 was run on a mesh that is coarse for a slab with no gap, so its band edges are less sure.", "The cut breaks 3.4 Co–Sn (2.52 to 2.54 Å), 3.4 Co–Te (2.53 to 2.56 Å) and 3.4 Sn–Te (2.93 to 3.12 Å) bonds per nm², besides 3.4 Sn–Te (3.37 to 3.39 Å) contacts, for the two new faces together.", "Another cut of this face gives 0.92 J/m², as the mean of its two sides.", "The remaining notes are on the crystal's structure and ground state.", "Without spin–orbit coupling, a narrow gap in r²SCAN of a compound of Sb, Te, Hg or Tl can be too wide as well as too narrow."]}, "run_times": {"this_property": ["The learned potential PET-OMat, first guess at the structure, which DFT may not use (32 atoms): 12 s on 4 vCPUs (AMD EPYC).", "The learned potential PET-OMat, screening and relaxations of candidate slabs, 3 runs (at most 128 atoms): from 2.4 min (1 face) to 9.0 min (15 faces) on 16 vCPUs, summing to 14 min.", "r²SCAN single point, 32 runs: from 17 s (32 atoms, 4×4×4 k-mesh) to 20 min (192 atoms, 6 k-points, cell with vacuum) on 16 vCPUs, summing to 2.5 h.", "r²SCAN single point, 2 runs (192 atoms, 15 k-points, cell with vacuum): 19 to 20 min each on 32 vCPUs (Intel Xeon).", "r²SCAN relaxation in a fixed cell, 14 runs (cell with vacuum): from 94 s (64 atoms, 9 k-points, 6 steps) to 11 min (96 atoms, 12 k-points, 8 steps) on 16 vCPUs, summing to 63 min.", "r²SCAN relaxation in a fixed cell (192 atoms, 6 k-points, cell with vacuum, 5 steps): 7.8 min on 32 vCPUs (AMD EPYC).", "r²SCAN single point with band energies, 4 runs: from 11 s (32 atoms, 3×3×3 k-mesh, bands at 1 k-point) to 12 min (96 atoms, 30 k-points, bands at 14 k-points, cell with vacuum) on 16 vCPUs (AMD EPYC), summing to 19 min.", "r²SCAN single point with band energies (192 atoms, 15 k-points, bands at 10 k-points, cell with vacuum): 22 min on 32 vCPUs (Intel Xeon).", "HSE06 single point with band energies (32 atoms, 2×2×2 k-mesh, bands at 5 k-points): 42 s on 32 vCPUs (AMD EPYC).", "HSE06 single point (32 atoms, 2×2×2 k-mesh): 5.3 min on 16 vCPUs (Intel Xeon).", "HSE06 single point, 4 runs (64 atoms, cell with vacuum): from 13 min to 17 min (both of those: 6 k-points) on 16 vCPUs, summing to 60 min.", "Together these used 120 vCPU-hours.", "These runs were for 7 cuts of its faces together."]}}